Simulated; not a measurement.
{"formula": "Ba2AgGa", "space_group": "R3m", "property": "magnetic moments under pressure", "method": {"name": "r²SCAN+rVV10, from cells of slightly less and more volume with the shape and atoms relaxed, at 0 K", "program": "dft", "known_error": "In our tests of r²SCAN on three strongly magnetic metals, the net moment's fall with pressure was within 12% of the measured one in two of them, but three times too small in YFe₂, and in 29 crystals whose d ln m/d ln V was 1 or more, another meta-GGA found no magnetic order in half, and typically differed by a factor of two in the rest."}, "notes": ["Its molecules, chains or layers are only weakly bound to one another, so the modulus, and any slope per GPa, is rough."], "caution": "Some of these results are doubtful; see the notes after them.", "structure": {"cell": {"a": 4.729, "c": 24.636}, "sites": [["Ba", "3a", 0, 0, 0], ["Ba", "3a", 0, 0, 0.1685], ["Ag", "3a", 0, 0, 0.4175], ["Ga", "3a", 0, 0, 0.7509]], "relaxed_in": "r²SCAN+rVV10", "starting_structure": "a calculated one from the Alexandria database"}, "values": {"log_moment_slope_with_log_volume": null, "hydrostatic_bulk_modulus_GPa": 11.4}, "ground_state": {"method": "r²SCAN+rVV10", "program": "dft", "energy_above_hull_meV_per_atom": 52, "magnetic_order": "ferromagnetic", "kind_of_order_is_decided_in_this_method": false}, "notes_on_the_results": {"notes": ["With 2% less and more volume (steps of 0.02 in ln V), and the shape and atoms relaxed, in the same magnetic order, the pressure changes by +0.25 and −0.21 GPa, which is a bulk modulus of 11.4 GPa. Each 1% of volume changes a by 0.08% and c by 0.84%.", "The integral of the spin density's size, which is 0.19 μB per atom, changes by +5.51% when squeezed and by −9.27% when stretched. Those make no single slope, as where the spin state changes. The squeezed side alone gives a d ln m/d ln V of −2.76 and the stretched side −4.63, and neither counts as a result.", "The remaining notes are on the crystal's structure and ground state.", "The magnetic order is undecided, since no order with opposed spins was tried. DFT often gives a metal weak moments that the real one lacks, so this one's may not be real."]}, "run_times": {"this_property": ["r²SCAN+rVV10 relaxation in a fixed cell, 5 runs (4 atoms, 1,372 k-points, spin-polarised): from 35 s (1 step) to 64 s (3 steps) on 16 vCPUs (AMD EPYC), summing to 4.0 min."]}}